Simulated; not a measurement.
{"formula": "ScNbGe", "space_group": "I4/mmm", "property": "magnetic ground state among collinear orders", "method": {"name": "r²SCAN", "program": "dft", "known_error": "On metals with no moment on V to Ni or in an f shell in our tests, it told rightly whether a magnet has a net moment or is an antiferromagnet in 4 of 7, gave moments to 7 of 18 that have no magnetic order, and made weak magnets' moments several times too large. Its competing phases and elements may have used any of our builds. Put on one zero, their energies agreed within 0.13 meV per atom in nine of ten, but about one magnetic run in fifty ended in another state."}, "notes": ["The moments are spins alone, and a site's is that within a sphere whose radius is about 0.4 of its atom's shortest bond."], "caution": "Some of these results are doubtful; see the notes after them.", "structure": {"cell": {"a": 3.886, "c": 14.991}, "sites": [["Sc", "4e", 0, 0, 0.1755], ["Nb", "4c", 0, 0.5, 0], ["Ge", "4e", 0, 0, 0.3653]], "relaxed_in": "r²SCAN", "starting_structure": "a calculated one from the Alexandria database"}, "values": {"magnetic_order": "antiferromagnetic", "kind_of_order_is_decided_in_this_method": true, "net_moment_μB_per_formula_unit": 0.0, "site_moments_μB": {"Sc": [0.18, -0.18]}, "list_of_orders": [{"order": "the ground state's order (spins opposed in all of the Sc–Sc pairs at 5.25 Å)", "energy_meV_per_magnetic_atom": -7.0}, {"order": "parallel spins", "energy_meV_per_magnetic_atom": 0}, {"order": "no moments", "energy_meV_per_magnetic_atom": 10.1}]}, "ground_state": {"method": "r²SCAN", "program": "dft", "energy_above_hull_meV_per_atom": 20}, "notes_on_the_results": {"notes": ["By their coarse meshes of k-points, the list's energies can be several meV off.", "The crystal lies 20 meV per atom above another structure of this formula, one from OQMD in space group P4/nmm.", "Spins are parallel out to 3.89 Å, and opposed in all of the Sc–Sc pairs at 5.26 Å and in none at 5.50 Å. The spins form (001) layers 2.2 to 5.3 Å apart, two up and two down. DFT often gives a metal weak moments that the real one lacks, so this one's may not be real.", "This is the lowest state found from nine collinear starts. The list's distances and energies, per Sc, are from rougher runs with fewer k-points, on the structure relaxed from parallel spins. With the two compared states relaxed and with the full k-points, this state lies 4.5 meV per Sc below parallel spins."]}}